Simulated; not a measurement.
{"formula": "SrB2S4", "space_group": "R-3", "property": "spin–orbit splittings at the band edges", "method": {"name": "r²SCAN with spin–orbit coupling", "program": "dft", "known_error": "In our tests on 11 semiconductors with no atom heavier than tellurium, r²SCAN's split-off energies were typically 5% under the measured ones (in Carrier and Wei, arXiv:cond-mat/0403409), while its gaps are usually too narrow, and its spin splittings have had only one test against measurement (Sakano et al., arXiv:1205.3005)."}, "notes": ["The bands, and so the gap, were made self-consistent with spin–orbit coupling, with no atom moved.", "The crystal has an inversion, which with time reversal keeps every level twofold, so no band's spins are split.", "Coordinates of k are in the reciprocal axes of the conventional cell.", "The remaining notes are on the crystal's structure and ground state.", "A real form can lie above another if it is made at high pressure or temperature. DFT can also misrank two forms, as r²SCAN puts rutile above anatase, and hcp Co above bcc.", "The gap in r²SCAN is typically 20 to 30% too narrow, by our tests."], "values": {"r²SCAN_gap_without_the_coupling_eV": 3.32, "r²SCAN_gap_with_the_coupling_eV": 3.32, "valence_top_at": "zone-boundary point k = (0, 0.5, 1)", "conduction_bottom_at": "zone-boundary point k = (0, 0.5, 1)", "valence_spin_splitting_meV": 0, "valence_spin_splitting_coefficient_α_eV_Å": 0, "conduction_spin_splitting_meV": 0, "conduction_spin_splitting_coefficient_α_eV_Å": 0}, "structure": {"cell": {"a": 8.688, "c": 21.79}, "sites": [["Sr", "3a", 0, 0, 0], ["Sr", "6c", 0, 0, 0.1937], ["B", "18f", 0.0331, 0.2158, 0.5816], ["S", "18f", 0.0351, 0.2304, 0.4145], ["S", "18f", 0.0437, 0.28, 0.9073]], "relaxed_in": "r²SCAN", "starting_structure": "a measured one from the Crystallography Open Database"}, "ground_state": {"method": "r²SCAN", "program": "dft", "energy_above_hull_meV_per_atom": 13, "magnetic_order": "none"}, "notes_on_the_results": {"notes": ["Without the coupling, neither edge is a threefold level that lies clear of the other bands, so no split-off energy is given.", "The remaining notes are on the crystal's structure and ground state.", "The crystal lies 13 meV per atom above another structure of this formula, a measured one (COD 4027828) in space group P2_1/c."]}, "run_times": {"this_property": ["r²SCAN+SOC single point with band energies (21 atoms, 3×3×3 k-mesh, with a search for the band edges over many further k-points): 3.9 min on 16 vCPUs (AMD EPYC)."]}}